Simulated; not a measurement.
{"formula": "Ca2ZrTiSi2O10", "space_group": "P-1", "property": "point defect", "of": {"defect": "Li on Ca's site"}, "method": {"name": "DD-RSH-CAM supercell at one k-point, with the atoms held where r²SCAN left them after a search in PBEsol, and corrected for its size", "program": "VASP 6.6.1, with our DFT code for the band gap and the permittivities, and pydefect 0.10.1 for the correction", "known_error": "Four deep acceptors' levels were 0.4 to 1.2 eV deeper than measured."}, "notes": ["Charges from +3 to −1 were calculated, in a supercell of 80 atoms whose images lie 10.2 Å apart. There, at one mean-value k-point, away from Γ, VASP relaxed 17 defect structures with PBEsol, and then, with r²SCAN, the best at each charge that the defect held. A relaxation stops, often at its first step in the second functional, once it is predicted to gain under 4 meV more in the first or 8 meV in the second, and that gain is counted. One that runs out of steps may have up to 50 meV left. The size correction (after Kumagai and Oba) uses a static permittivity of 12 to 28 by axis.", "Each charge's spin was chosen at a k-point that splits degenerate levels, and in PBEsol unless another came close there, so a higher one may be the true one. Only the nearest neighbours are listed, so longer bonds may be left out.", "The remaining notes are on the crystal's structure and ground state.", "In a wide-gap oxide of Ti, V, Nb, Ta, Mo or W, the gap in r²SCAN is typically 0 to 15% below the measured edge of absorption, by our tests."], "caution": "Some of these results are doubtful; see the notes after them.", "structure": {"cell": {"a": 5.415, "b": 5.583, "c": 7.252, "alpha": 104.26, "beta": 102.65, "gamma": 106.41}, "sites": [["Ca", "2i", 0.3373, 0.6684, 0.7041], ["Zr", "1a", 0, 0, 0], ["Ti", "1b", 0, 0, 0.5], ["Si", "2i", 0.323, 0.6858, 0.2556], ["O", "2i", 0.0876, 0.9294, 0.7379], ["O", "2i", 0.0943, 0.6815, 0.3733], ["O", "2i", 0.2724, 0.3915, 0.1113], ["O", "2i", 0.323, 0.8888, 0.1289], ["O", "2i", 0.3894, 0.2396, 0.5691]], "relaxed_in": "r²SCAN", "starting_structure": "a calculated one from the Materials Project"}, "values": {"host_band_gap_eV": 6.94, "stable_charges": null, "transition_levels": [{"charges": "0/-1", "above_valence_band_eV": 2.56, "below_conduction_band_eV": 4.38}]}, "ground_state": {"method": "r²SCAN", "program": "our DFT code", "energy_above_hull_meV_per_atom": 10, "magnetic_order": "none"}, "notes_on_the_results": {"notes": ["VASP then ran DD-RSH-CAM on five of the defect's structures and on the perfect cell, with the atoms held. Those are the states that were stable in r²SCAN or might become so, and the hybrid hasn't tested any other charge. The valence-band top is the perfect cell's highest level, moved by r²SCAN's step from its k-point to the true top, and the gap of 6.9 eV is DD-RSH-CAM's by our DFT code. DD-RSH-CAM's share of exact exchange falls from 100% at short range to 27% at long range, which is the inverse of the crystal's electronic permittivity, and is half way between at 0.3 Å. Where a band edge is made of d levels whose shell isn't full, DD-RSH-CAM's gap can be far too wide: by 1 to 3 eV in the monoxides from MnO to NiO (Liu et al., 2020, J. Phys.: Condens. Matter 32, 015502). In our tests it is 0.7 eV too wide in TiO₂, whose shell is empty, and in LiCoO₂, whose cobalt has no moment, it is 6.5 eV where HSE06 gives 4.2.", "A charge of +3 isn't counted, since in r²SCAN the last carrier at +3 lies on the host, and is repelled by the defect.", "As the Fermi level rises through the gap, the defect's charge seems to go from +3 to 0, then −1. (+3/0) isn't settled, and came out 1.87 eV above the valence-band top and 5.07 eV below the conduction-band bottom. It takes more than one electron at once (negative U), and there the charge +2 lies 0.14 eV higher and +1 lies 0.14 eV higher. (0/−1) lies 2.56 eV above the valence-band top and 4.38 eV below the conduction-band bottom.", "Counting from the valence-band top, the study from r²SCAN's energies, in HSE06's gap of 5.0 eV, has (+3/+2) at 0.73 eV; (+2/+1) at 0.76 eV; (+1/0) at 0.96 eV; (0/−1) at 1.11 eV. That puts (+3/+2) 4.28 eV, (+2/+1) 4.25 eV, (+1/0) 4.06 eV and (0/−1) 3.91 eV below HSE06's conduction-band bottom. Not all of that study's levels are settled.", "At a charge of −1, it has 4 O at 2.01 to 2.32 Å, where Ca had 6 O at 2.26 to 2.50 Å (of which 3 O are now 2.87 to 3.21 Å away), and lies 0.8 Å off the site. At a charge of 0, with one unpaired electron and 84% of the atoms' spin on one O, it has 4 O at 1.98 to 2.47 Å, where Ca had 6 O at 2.26 to 2.50 Å (of which 2 O are now 2.88 Å away), and lies 0.5 Å off the site. At a charge of +3, with two unpaired electrons and 70% of the atoms' spin on two O, it has 5 O at 2.00 to 2.66 Å, where Ca had 6 O at 2.26 to 2.50 Å (of which 1 O is now 2.66 Å away), and lies 0.6 Å off the site, and one O atom has moved 1.0 Å off its site, and two O have formed a bond of 1.35 Å.", "At a charge of +3, DD-RSH-CAM leaves a force of 2.7 eV/Å, net of any in the perfect cell, on an atom, so that state might gain up to some tenths of an eV by relaxing."]}, "run_times": {"this_property": ["Our DFT code, r²SCAN DFPT permittivity and Born charges with their ground state (16 atoms, 60 k-points, further k-points of its own for the field's response): 15 s on 16 vCPUs (AMD EPYC).", "Our DFT code, RPA@r²SCAN dielectric matrix at one q-point with its ground state (16 atoms, 4 k-points, 808 empty bands, 150 eV screening cutoff): 24 s on 16 vCPUs (Intel Xeon).", "Our DFT code, DD-RSH-CAM single point (16 atoms, 36 k-points): 77 s on 16 vCPUs (Intel Xeon).", "Our DFT code, DD-RSH-CAM's screened stand-in single point with band energies (16 atoms, 36 k-points, bands at 2 k-points): 1.8 min on 16 vCPUs (Intel Xeon).", "Our DFT code, r²SCAN single point (16 atoms, 60 k-points): 15 s on 4 vCPUs (Intel Xeon).", "Our DFT code, HSE06 single point with band energies (16 atoms, 36 k-points, bands at 2 k-points): 55 s on 16 vCPUs (AMD EPYC).", "Our DFT code, r²SCAN single point with band energies (16 atoms, 120 k-points, bands at 4 k-points): 9 s on 16 vCPUs (AMD EPYC).", "Our DFT code, r²SCAN DFPT Γ-point phonons, permittivity and Born charges with their ground state (16 atoms, 60 k-points, further k-points of its own for the field's response): 39 s on 16 vCPUs (AMD EPYC).", "pydefect, finite-size charge corrections, 21 runs: 2 to 3 s each on 4 vCPUs, summing to 43 s.", "Its runs, timed or not, include those on the perfect crystal, and the semilocal search for the defect's structures."]}}